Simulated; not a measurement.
{"formula": "La4Mg7Ge6", "space_group": "C2/m", "property": "electric field gradients and quadrupole couplings", "method": {"name": "r²SCAN", "program": "dft", "known_error": "In our tests on 74 crystals, none a known magnet or with a U, 83 quadrupole couplings lay typically 10% from the measured ones, but small ones can be far off, and in four salts with nearly degenerate d orbitals Fe's Mössbauer splittings were mostly 1.6 to 3 times too large."}, "notes": ["The gradients are for atoms at rest. Vzz is the tensor's principal value of largest size. A coupling is the size of eQVzz/h, for the isotope's tabulated quadrupole moment Q (Stone, IAEA, INDC(NDS)-0833, 2021). A site's number counts its element's sites in the structure's order.", "The gradients are those of the magnetic state, whose order, uneven filling of the orbitals or slight distortion can give a site a gradient or an asymmetry that the structure's symmetry forbids. Where it makes a site's atoms differ, the largest is given. An NQR line leaves out the hyperfine field of that order, which would split it."], "caution": "Some of these results are doubtful; see the notes after them.", "values": {"sites": {"La1": {"Vzz_1e21_V_per_m2": -1.95, "asymmetry": 0.56, "Vzz_axis": "along c", "isotope": "139La", "quadrupole_coupling_size_MHz": 9.71, "highest_NQR_line_MHz": 2.01}, "La2": {"Vzz_1e21_V_per_m2": 6.92, "asymmetry": 0.06, "Vzz_axis": "towards a neighbouring Ge", "isotope": "139La", "quadrupole_coupling_size_MHz": 34.5, "highest_NQR_line_MHz": 7.38}, "Mg1": {"Vzz_1e21_V_per_m2": 1.57, "asymmetry": 0.2, "isotope": "25Mg", "quadrupole_coupling_size_MHz": 7.53, "highest_NQR_line_MHz": 2.24}, "Mg2": {"Vzz_1e21_V_per_m2": 1.49, "asymmetry": 0.83, "isotope": "25Mg", "quadrupole_coupling_size_MHz": 7.17, "highest_NQR_line_MHz": 1.95}, "Mg3": {"Vzz_1e21_V_per_m2": -0.35, "asymmetry": 0.31, "isotope": "25Mg", "quadrupole_coupling_size_MHz": 1.67, "highest_NQR_line_MHz": 0.493}, "Mg4": {"Vzz_1e21_V_per_m2": -1.15, "asymmetry": 0.91, "isotope": "25Mg", "quadrupole_coupling_size_MHz": 5.55, "highest_NQR_line_MHz": 1.49}, "Ge1": {"Vzz_1e21_V_per_m2": -5.97, "asymmetry": 0.83, "isotope": "73Ge", "quadrupole_coupling_size_MHz": 28.3, "highest_NQR_line_MHz": 4.44}, "Ge2": {"Vzz_1e21_V_per_m2": -4.46, "asymmetry": 0.84, "isotope": "73Ge", "quadrupole_coupling_size_MHz": 21.1, "highest_NQR_line_MHz": 3.31}, "Ge3": {"Vzz_1e21_V_per_m2": 5.31, "asymmetry": 0.16, "isotope": "73Ge", "quadrupole_coupling_size_MHz": 25.2, "highest_NQR_line_MHz": 4.19}}}, "structure": {"cell": {"a": 16.903, "b": 4.467, "c": 12.682, "beta": 122.14}, "sites": [["La", "4i", 0.1304, 0, 0.3408], ["La", "4i", 0.2334, 0, 0.1101], ["Mg", "2a", 0, 0, 0], ["Mg", "4i", 0.1877, 0, 0.6559], ["Mg", "4i", 0.4412, 0, 0.1063], ["Mg", "4i", 0.4615, 0, 0.3627], ["Ge", "4i", 0.1043, 0, 0.8074], ["Ge", "4i", 0.352, 0, 0.4713], ["Ge", "4i", 0.3798, 0, 0.8504]], "relaxed_in": "r²SCAN", "starting_structure": "a measured one from the Crystallography Open Database"}, "ground_state": {"method": "r²SCAN", "program": "dft", "energy_above_hull_meV_per_atom": 0, "magnetic_order": "ferromagnetic", "kind_of_order_is_decided_in_this_method": false}, "notes_on_the_results": {"notes": ["At Mg1, Mg2, Mg3, Mg4, Ge1, Ge2 and Ge3, a coarser mesh of k-points may change the gradient by up to a quarter, or by 0.04 × 10²¹ V/m² where it is small.", "Where the asymmetry is near 1, Vzz's sign and axis say little.", "The remaining notes are on the crystal's structure and ground state.", "The magnetic order is undecided, since a rougher run with opposed spins, which are slight within the atomic spheres, ended near or below parallel spins and wasn't followed up. DFT often gives a metal weak moments that the real one lacks, so this one's may not be real."]}, "run_times": {"this_property": ["r²SCAN single point with electric field gradients, 2 runs (17 atoms, spin-polarised): 66 s (240 k-points) and 1.7 min (480 k-points) on 16 vCPUs (AMD EPYC)."]}}